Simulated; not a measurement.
{"formula": "SiO2", "space_group": "C2/c", "property": "point defect", "of": {"defect": "P on Si's site", "site": ["Si", "8f", 0.1666, 0.2518, 0.1533]}, "method": {"name": "r²SCAN supercell at one k-point, searched from several starting structures in PBEsol, corrected for its size, and set against HSE06's band edges", "program": "VASP 6.6.1, with our DFT code for the band edges and the permittivity, and pydefect 0.10.1 for the correction", "known_error": "Twenty donors' levels were 0.15 eV from measured ones on average, but the seven deeper than 0.1 eV were 0.4 off and the worst 1.4; formation energies were 0.5 eV off for Schottky and Frenkel pairs, nearly all in halides, and a like calculation of neutral oxygen vacancies was 0.8 eV off."}, "notes": ["Charges from +1 to −1 were calculated, in a supercell of 72 atoms whose images lie 9.7 Å apart. There, at one mean-value k-point, away from Γ, VASP relaxed twelve defect structures with PBEsol, and then, with r²SCAN, the best at each charge that the defect held. A relaxation stops, often at its first step in the second functional, once it is predicted to gain under 4 meV more in the first or 8 meV in the second, and that gain is counted. One that runs out of steps may have up to 50 meV left. The size correction (after Kumagai and Oba) uses a static permittivity of 4.2 to 4.6 by axis. Of two sites it is on the one that is lowest at a charge of +1, by 0.04 eV in PBEsol. Its other charges were started only there, and on another site its levels may differ.", "The remaining notes are on the crystal's structure and ground state.", "The gap in r²SCAN is typically 20 to 30% too narrow, by our tests."], "caution": "Some of these results are doubtful; see the notes after them.", "structure": {"cell": {"a": 13.786, "b": 4.867, "c": 8.708, "beta": 128.84}, "sites": [["Si", "4e", 0, 0.0317, 0.25], ["Si", "8f", 0.1666, 0.2518, 0.1533], ["O", "8f", 0.0638, 0.2249, 0.1853], ["O", "8f", 0.1059, 0.1607, 0.9315], ["O", "8f", 0.2121, 0.4331, 0.6867]], "relaxed_in": "r²SCAN", "starting_structure": "a measured one from the Crystallography Open Database"}, "values": {"host_band_gap_eV": 7.77, "stable_charges": [1, -1], "transition_levels": [{"charges": "+1/-1", "above_valence_band_eV": 6.07, "below_conduction_band_eV": 1.7}], "formation_energy_with_fermi_level_at_valence_band_top_eV": {"+1": -3.68, "0": 2.62, "-1": 8.46}, "formation_energy_with_fermi_level_in_mid_gap_eV": 0.21, "growth_for_these_energies": {"favours_the_defect": "most", "chemical_potentials_from_elements_at_0_K_eV": {"P": 0.0, "Si": -2.6}, "in_equilibrium_with": ["elemental P", "solid Si₅O(PO₄)₆ from the Materials Project"]}, "capture_of_a_carrier": {"charge_before": -1, "captures": "hole", "zero_phonon_line_eV": 5.84, "relaxation_energy_eV": 1.83, "mean_phonon_energy_meV": 79, "huang_rhys_factor": 23.2, "classical_barrier_to_nonradiative_capture_eV": 2.21, "emission_peak_if_radiative_eV": 4.01, "emission_width_at_300_K_eV": 0.94}}, "ground_state": {"method": "r²SCAN", "program": "our DFT code", "energy_above_hull_meV_per_atom": 0, "magnetic_order": "none"}, "notes_on_the_results": {"notes": ["Aligned by the mean electrostatic potential, HSE06's valence-band top lies 0.88 eV below r²SCAN's, and its conduction-band bottom 0.30 eV above r²SCAN's, whose gap is 6.60 eV with the supercell's settings. Unless it is said below, a deep level stays put while those edges move, so its depth changes by that edge's shift.", "The level (+1/−1) takes more than one electron at once (negative U), and there the charge 0 lies 0.23 eV higher.", "At a charge of +1, it has 4 O at 1.53 Å, where Si had 4 O at 1.61 Å. At a charge of −1, it has 4 O at 1.64 to 1.95 Å, where Si had 4 O at 1.61 Å, and lies 0.5 Å off the site, and one O atom has moved 0.8 Å off its site.", "At a charge of −1 the defect can capture a hole from the valence-band top, which frees 5.84 eV. The atoms then move, by 2.6 amu^½ Å in mass-weighted distance, and give 1.83 eV to phonons, so the emission peaks at 4.01 eV. Of that relaxation, 0.37 eV is the correction for the cell's size, mostly for the ions' polarisation beyond it. The motion and its forces are only those within the cell. By the forces that set off that motion, the phonons' mean energy is 79 meV, and so the Huang–Rhys factor is 23. That makes the band 0.89 eV wide at half its height in the cold, and 0.94 eV at 300 K. The two states' parabolas cross 2.2 eV up, which is the classical barrier to capture without light. Any error in HSE06's gap passes into these energies. This capture is at the level (0/−1), 5.84 eV above the valence-band top and 1.94 eV below the conduction-band bottom. That isn't among the levels above, since the state at a charge of 0 misses being stable by 0.23 eV where it comes nearest. In that state, with one unpaired electron and 90% of the atoms' spin on one P and two O, it has 4 O at 1.58 to 1.69 Å, where Si had 4 O at 1.61 Å, and lies 0.3 Å off the site. Stiff modes rule the phonons' mean energy, so the Huang–Rhys factor is a lower bound. The hole is taken from its band's edge, though by this method it first traps itself in this crystal, by 0.71 eV, which would lower the zero-phonon line by as much. In our tests in GaN, this method's emission peaks were 0.15 to 0.9 eV too low.", "O₂ is taken as no richer than at 1000 K and 1 bar, and all else is at 0 K. With the Fermi level less than 3.68 eV above the valence-band top its energy is below zero, so it would form until it had pushed the Fermi level back.", "Only the nearest neighbours are listed, so longer bonds may be left out. HSE06 often makes so wide a gap too narrow, by a few tenths of an eV or, in the widest, by over 2 eV, so levels may lie further from one edge or both than is given, and one just inside the true gap may be missed. The edges' error also passes into the formation energies of charged states, and of those with a shallow or localised carrier.", "Another form of this crystal is 2 meV per atom lower, so this one may be unstable to a distortion that this supercell can't hold."]}, "run_times": {"this_property": ["Our DFT code, r²SCAN single point (18 atoms, 45 k-points): 8 s on 4 vCPUs (AMD EPYC).", "Our DFT code, HSE06 single point with band energies (18 atoms, 30 k-points, bands at 1 k-point): 49 s on 16 vCPUs (AMD EPYC).", "Our DFT code, r²SCAN single point with band energies (18 atoms, 108 k-points, bands at 4 k-points): 11 s on 4 vCPUs (AMD EPYC).", "Our DFT code, r²SCAN DFPT Γ-point phonons, permittivity and Born charges with their ground state (18 atoms, 45 k-points, further k-points of its own for the field's response): 22 s on 16 vCPUs (AMD EPYC).", "pydefect, finite-size charge corrections, 12 runs: 2 to 3 s each on 4 vCPUs (Intel Xeon), summing to 27 s.", "Its runs, timed or not, include those on the perfect crystal, and any on an element, but not those behind its hull of competing phases."]}}